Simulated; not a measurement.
{"title": "Selective deposition: HfCl₄ [hafnium tetrachloride] on a layer of the inhibitor SiMe₂(nBu)(NMe₂) [butyl(dimethylamino)dimethylsilane] on amorphous SiO₂ with 4.1 OH per nm²", "layer": {"each_molecule_binds_by": "SiMe₂(nBu)(NMe₂) + H* → SiC₆H₁₅* + C₂H₇N", "molecules_in_the_full_cell": 3, "molecules_per_nm2": 2.1, "note": "The layer is taken as given here, whether or not it would form and last at a process's temperature."}, "notation": "A star marks what is bound to the surface, and an inhibitor's group is written as its formula in square brackets.", "series": [{"series": "Selective deposition: HfCl₄ [hafnium tetrachloride] on a layer of SiMe₂(nBu)(NMe₂) [butyl(dimethylamino)dimethylsilane] on each surface", "what_changes": "the surface"}, {"series": "Selective deposition: each precursor on a layer of SiMe₂(nBu)(NMe₂) [butyl(dimethylamino)dimethylsilane] on amorphous SiO₂ with 4.1 OH per nm²", "what_changes": "the precursor"}, {"series": "Selective deposition: HfCl₄ [hafnium tetrachloride] on a layer of each inhibitor on amorphous SiO₂ with 4.1 OH per nm²", "what_changes": "the inhibitor"}], "method": {"slab": "The slab was cut from a glass that the learned potential PET-MAD-S 1.6 quenched from the melt, and that r²SCAN+rVV10 relaxed to zero stress. Its lower part is held, and the cut bonds there are capped with H or OH. That potential chose which silanols to condense, and annealed the top, and r²SCAN+rVV10 then chose among several forms. Learned potentials proposed the layer's packing. For this record DFT relaxed all but the 34 held atoms of the slab's 164 (Si₃₂C₁₈H₅₄O₆₀), in a periodic cell of 12.05 by 12.04 Å at 91° (1.45 nm²) that is 30 Å high. Those atoms and that height are the full layer's.", "dft": "Plane-wave PAW DFT, with a cutoff of 540 eV (around which the plane waves fade out), the Γ point alone, Gaussian smearing of 0.01 eV and a dipole correction. Each gas is one molecule in a box, at the same cutoff. Structures were converged on r²SCAN+rVV10's own forces, to 0.05 eV/Å, or at worst 0.1, unless a doubt says otherwise, by our optimiser, in which a learned potential only chooses the next point. Each energy is then a single point with a search for lower electronic states, magnetic ones included. The values in HSE06-D3(BJ), optB88-vdW, rev-vdW-DF2 and ωB97M-V are such single points on r²SCAN+rVV10's structures, and not those methods' own minima or saddles.", "search": "The structures were proposed by the potential PET-MAD (PET-MAD-S 1.6, learned from r²SCAN without spin), with D3(BJ) added. For binding, the whole precursor was dropped on the layer from up to 32 starts, and the lowest were briefly annealed with the layer. A reaction's own start counts as bound too, unless the potential's way in to it has a hump that would hinder it. A lower start behind such a hump is noted, or listed as a reaction if it binds by over 1.8 eV. Each search's energies count from the lowest, in DFT, of a few forms of the layer alone, among them any lower one that it had itself made. These reactions were searched, unless a note says otherwise: the sort that is fastest on the clean face and up to two others, at the roomiest places that the layer leaves, and the likeliest of a few sorts of attack on the inhibitor. For each, the precursor was lowered into the layer from up to 32 starts, held with its bonds half made, and annealed. The lowest structures were climbed to saddles, or scanned along those bonds. Where the top was low, the precursor was also drawn back out by stages, to look for a higher point on its way in. DFT then converged the best path's top and its products, but didn't follow the path between them. A saddle has a negative curvature in DFT along the reacting bonds, and may have soft unstable motions besides. Where none was reached, the top is a structure that springs held, without the springs' energy, which can lie above or below the true saddle. Where the way in has a top too, the values are for the one whose free energy at 500 K is estimated to be higher, and each rate takes whichever is higher by its own method and temperature. A second learned potential also annealed some of the best structures, and its structure is used where DFT found that clearly lower. A lower pose or path, or another reaction altogether, may exist.", "warnings": "The optimiser's points go through the program's interface for dynamics, which can warn of a trajectory's energy whenever the search jumps to an unrelated structure. A real change of electronic state at a given structure shows against its single point, and is then listed as a doubt.", "states": "All of these are r²SCAN+rVV10's, unless a key names another method. An atom's number is its place in the cell, and a bonded neighbour is any atom within about 1.3 times the sum of the covalent radii, which at a saddle can be a mere contact. Energies count from the surface before the step, with any arriving gas far away. A slab's gap and edges are those of the whole thin slab at its k-points, surface states and underside included, so they aren't the material's own. The dipole is the whole cell's, and is positive where its positive end is on top. The room above a site is the mean distance to the inhibitors' nearest heavy atom from points 1.5, 3 and 4.5 Å above it, each counted up to 6 Å. Positions are those of the precursor and the atoms that hold it, with the vacuum along +z.", "rates": "Rates are by transition-state theory, from each named method's energies on r²SCAN+rVV10's structures, with a value for each temperature. The spread is the range of the methods' logarithms. rev-vdW-DF2 and optB88-vdW are close kin, so their agreement shows little. Gases are ideal, with their translation, rigid rotation, symmetry number and spin. Calculated vibrations are r²SCAN+rVV10's harmonic ones, of the whole molecule and of the surface's light atoms that it engages. A small imaginary one counts as real, and any under 50 cm⁻¹ is raised to that. Vibrations from the clean face are r²SCAN+rVV10's harmonic ones for the same sort of state without the inhibitor, so they leave out any entropy that crowding takes. Estimated vibrations come from a rule of ours, which turns a gas's rigid motions into soft vibrations and is fitted to calculated ones, so their prefactors are only typical ones. On 919 calculated states, most of them outside that fit, it misses the free energy's thermal part by 12% on average (about 13-fold in a rate at 280 °C), and by far more with bulky ligands, so it's shifted to match a like calculated state where there is one. Every site is taken to cover 0.2 nm², to match the calculated one, to ignore its neighbours and to trap each molecule that strikes it while it's empty. Desorption follows from that by detailed balance. “At once” marks a constant over kT/h, about 10¹³ s⁻¹, where this theory fails and no spread is given. A reaction's rate is how fast an unreacted site is converted for good, if that were its only reaction. A product can fall back until its by-product leaves, or until a further step uses it up, which is assumed to take a second. Only the time that a site spends unreacted is counted, so a rate can exceed that step's. The rate includes the wait for a molecule, so it can't exceed the collisions, and methods that all reach that limit may still differ on the barrier. Tunnelling, other conformers and a weakly bound molecule's free gliding are left out, so the spread isn't the whole error. These are single steps on an ideal face, and not rates of growth."}, "known_errors": ["This method's transition states missed our check against measurements: r²SCAN+rVV10 put 18 of 19, mostly of small molecules on silicon and metals, lower against the gas than experiments do, and was off by 0.38 eV on average (76% of their mean size, or 3.7 decades in a rate at 250 °C), and rev-vdW-DF2 by 0.30 eV (59%). A second check judged r²SCAN+rVV10's mean errors by pass marks that we fixed beforehand. Its measurements are mostly of small molecules, and its desorptions mostly of weakly bound ones, near 200 K. The 55 free-energy barriers to desorption from metals were 22% off, mostly too high, which passes, but is no better than guessing one value for all (rev-vdW-DF2 was 30% off, mostly too low, and misses). Without Au and Ag r²SCAN+rVV10's error is 32%, which would miss. The 31 on bare oxides and graphite were 18% off, which passes (rev-vdW-DF2 was 29% off, and misses). The 20 prefactors of desorption were 1.5 decades off, mostly too high, which only just passes, but is no better than guessing one value for all. The 16 free-energy barriers to a first reaction on metals were 26% off, mostly too low, which misses (rev-vdW-DF2 was 26% off, mostly too low, and misses). The 14 free-energy barriers to a layer's decomposition on metals were 51% off, mostly too high, which misses, and is no better than guessing one value for all (rev-vdW-DF2 was 50% off, and misses). The worst was four times too high, in a perfect layer that left its fragments no free site, and 3 more layers gave no value. The 10 chances that a precursor reacts at a collision were 4.2 decades off, too high in 8, which misses, and is no better than guessing one value for all (rev-vdW-DF2 was 4.0 decades off, too high in 8, and misses). About half of those references are our estimates from the dose that saturates a face, whereas the calculation is for its best site. The 12 chances that H₂ or CH₄ reacts at a collision with a metal were 1.6 decades off, too high in 12, which passes (rev-vdW-DF2 was 1.0 decades off, too high in 10, and passes). The 43 full layers' densities were 27% off, which misses. On metals the outcome was right for 42 of 43 molecules that react on heating, and 18 of 27 that leave whole, which misses. Another 5 of its slowest cases hadn't ended. No rate was checked for a precursor of Mo, Ru or Hf, on a native oxide, or for any precursor on a layer.", "The layer is one packing in a small periodic cell, on an ideal slab, and a missing molecule repeats in every cell. A real layer has a range of gaps, and boundaries and dirt, and can spread aside to make room. A co-reactant can also change it, as by hydrolysing a silane's remaining ligands. So these numbers don't say whether a real film grows. No barrier in a layer has been checked against a measurement.", "Forty cases on layers were searched again, from another seed and with twice the effort. In r²SCAN+rVV10, 76 bound states moved by 0.06 eV on average (5% of the binding), and three were lower by 0.2 to 0.9 eV. 126 reactions' tops moved by 0.15 eV (13% of their mean distance from the gas's level): 12 were lower by 0.2 to 1.3 eV, and 14 higher by 0.2 to 1.0. So the fastest rate at 250 °C moved over a hundredfold on 17 of 75 faces. Both searches share their potentials and their rules for sites, and can miss the same path.", "Outside the rates, energies are electronic ones, extrapolated to no smearing, with no zero-point, thermal or entropy terms and no spin–orbit coupling. They hold for this slab and coverage, and the slab's size wasn't varied for this case.", "These are calculated steps on ideal slabs, and no forecast of whether or where a film grows, even where the methods agree. A rule that we built on such steps called 22 of 50 published cases of selective deposition rightly (44%), where always saying “no selectivity” gets 25.", "The SiO₂ slab isn't in its lowest form. The values here count from the slab as it was prepared, unless they say otherwise."], "doubts": ["This is one patch of 1.5 nm² of one glass, whose sites differ from each other and from other patches'. It has strained small rings, and hollows about 5 Å deep."], "on_the_full_layer": {"the_layer_alone": {"room_above_the_roomiest_site_Å": 2.8, "gap_eV": {"r²SCAN+rVV10": 5.31, "HSE06-D3(BJ)": 6.2}, "band_edges_from_the_vacuum_eV": {"r²SCAN+rVV10": {"highest_filled": -6.6, "lowest_empty": -1.29}, "HSE06-D3(BJ)": {"highest_filled": -7.23, "lowest_empty": -1.03}}, "dipole_e_Å": -0.02}, "binding": {"value": {"quantity": "adsorption energy of the whole precursor, which is negative where it binds", "eV": {"r²SCAN+rVV10": -0.8, "HSE06-D3(BJ)": -0.94, "optB88-vdW": -0.89, "rev-vdW-DF2": -0.63, "ωB97M-V": -0.96}, "agreement": "The slab's 5 methods with dispersion agree on the sign, and span 0.33 eV, or 41% of r²SCAN+rVV10's value."}, "held_by": "bonding of its Hf to the face's O and hydrogen bonding of its Cl to the face's H", "shortest_distances_Å": {"its Cl to the face's H": 2.54, "its Hf to the face's O": 2.32}, "height_of_its_Hf_above_the_undisturbed_layer's_highest_heavy_atom_Å": -2.1, "bader_charge_of_the_bound_molecule_e": -0.02}, "reactions": [{"sort": "exchange of its Cl with the face's O–H", "equation": "O–H* + HfCl₄ → O–HfCl₃* + HCl"}, {"sort": "an attack across the Si–O bond that anchors the inhibitor", "equation": "O–[C₆H₁₅Si]* + HfCl₄ → O–HfCl₃* + [C₆H₁₅Si]Cl"}], "rates": {"celsius": [150, 250, 350], "gas_pressure_Pa": 10, "log10_collisions_with_a_site_per_second": [4.2, 4.1, 4.1], "the_whole_molecule": {"vibrations": "estimated", "entropy_of_adsorption_J_per_mol_K_at_250_C_and_1_bar": -180, "desorption": {"log10_prefactor_per_second_at_250_C": 17.3, "arrhenius_activation_energy_eV_at_250_C": {"r²SCAN+rVV10": 0.8, "rev-vdW-DF2": 0.62, "optB88-vdW": 0.89, "HSE06-D3(BJ)": 0.94, "ωB97M-V": 0.96}, "log10_rate_constant_per_second": {"r²SCAN+rVV10": [7.8, 9.6, 10.8], "rev-vdW-DF2": [9.9, 11.3, 12.3], "optB88-vdW": [6.7, 8.7, 10.1], "HSE06-D3(BJ)": [6.1, 8.3, 9.7], "ωB97M-V": [5.9, 8.1, 9.5], "spread": [4.0, 3.2, 2.8]}}, "log10_share_of_sites_taken_if_it_did_not_react": {"r²SCAN+rVV10": [-3.6, -5.5, -6.8], "rev-vdW-DF2": [-5.7, -7.2, -8.2], "optB88-vdW": [-2.5, -4.6, -6.0], "HSE06-D3(BJ)": [-2.0, -4.2, -5.7], "ωB97M-V": [-1.7, -4.0, -5.5], "spread": [4.0, 3.2, 2.7]}}, "reactions": [{"equation": "O–H* + HfCl₄ → O–HfCl₃* + HCl"}, {"equation": "O–[C₆H₁₅Si]* + HfCl₄ → O–HfCl₃* + [C₆H₁₅Si]Cl, where the inhibitor's group is in square brackets", "vibrations": "estimated", "over_its_transition_state_from_the_bound_molecule": {"log10_prefactor_per_second_at_250_C": 13.1, "log10_rate_constant_per_second": {"r²SCAN+rVV10": [-11.7, -7.0, -3.7], "rev-vdW-DF2": [-11.4, -6.7, -3.5], "optB88-vdW": [-12.2, -7.4, -4.1], "HSE06-D3(BJ)": [-13.0, -8.0, -4.6], "ωB97M-V": [-11.0, -6.4, -3.2], "spread": [2.0, 1.6, 1.4]}}, "log10_rate_per_site_per_second_if_it_were_the_only_reaction": {"r²SCAN+rVV10": [-15.3, -12.5, -10.5], "rev-vdW-DF2": [-17.1, -13.9, -11.7], "optB88-vdW": [-14.7, -12.0, -10.1], "HSE06-D3(BJ)": [-15.0, -12.2, -10.3], "ωB97M-V": [-12.7, -10.3, -8.7], "spread": [4.4, 3.6, 3.0]}}]}}, "on_the_layer_with_one_molecule_missing": {"the_layer_alone": {"room_above_the_roomiest_site_Å": 4.7, "gap_eV": {"r²SCAN+rVV10": 5.37, "HSE06-D3(BJ)": 6.22}, "band_edges_from_the_vacuum_eV": {"r²SCAN+rVV10": {"highest_filled": -6.68, "lowest_empty": -1.32}, "HSE06-D3(BJ)": {"highest_filled": -7.31, "lowest_empty": -1.1}}, "dipole_e_Å": -0.02}, "binding": {"value": {"quantity": "adsorption energy of the whole precursor, which is negative where it binds", "eV": {"r²SCAN+rVV10": -0.93, "HSE06-D3(BJ)": -1.06, "optB88-vdW": -1.03, "rev-vdW-DF2": -0.76, "ωB97M-V": -1.02}, "agreement": "The slab's 5 methods with dispersion agree on the sign, and span 0.30 eV, or 32% of r²SCAN+rVV10's value."}, "held_by": "bonding of its Hf to the face's O and hydrogen bonding of its Cl to the face's H", "shortest_distances_Å": {"its Cl to the face's H": 2.5, "its Hf to the face's O": 2.36}, "height_of_its_Hf_above_the_undisturbed_layer's_highest_heavy_atom_Å": -2.7, "bader_charge_of_the_bound_molecule_e": -0.02}, "reactions": [{"sort": "exchange of its Cl with the face's O–H", "equation": "O–H* + HfCl₄ → O–HfCl₃* + HCl", "outcome": "DFT converged a saddle, which in the learned potential leads from the whole precursor to the products. On the way in between the inhibitors, the potential found no hump that lay above both its own top of the reaction and a level 1.1 eV under the gas.", "values": [{"quantity": "energy of the saddle, from the layer and the gas apart", "eV": {"r²SCAN+rVV10": -0.35, "HSE06-D3(BJ)": -0.44, "optB88-vdW": -0.49, "rev-vdW-DF2": -0.23, "ωB97M-V": -0.32}, "agreement": "The slab's 5 methods with dispersion agree on the sign, and span 0.26 eV, or 74% of r²SCAN+rVV10's value."}, {"quantity": "barrier, from the bound precursor to the saddle", "eV": {"r²SCAN+rVV10": 0.58, "HSE06-D3(BJ)": 0.61, "optB88-vdW": 0.54, "rev-vdW-DF2": 0.53, "ωB97M-V": 0.7}, "agreement": "The slab's 5 methods with dispersion span 0.17 eV, or 29% of r²SCAN+rVV10's value."}, {"quantity": "that top less the same reaction's on the clean face, each from its own reactants apart, in its own cell and at its own best site, which needn't be the same one", "eV": {"r²SCAN+rVV10": 0.38, "HSE06-D3(BJ)": 0.29, "optB88-vdW": 0.2, "rev-vdW-DF2": 0.23, "ωB97M-V": 0.4}, "agreement": "The slab's 5 methods with dispersion agree on the sign, and span 0.20 eV, or 53% of r²SCAN+rVV10's value."}, {"quantity": "reaction energy with all the products on the surface, from the layer and the gas apart", "eV": {"r²SCAN+rVV10": -0.67, "HSE06-D3(BJ)": -0.8, "optB88-vdW": -0.86, "rev-vdW-DF2": -0.57, "ωB97M-V": -0.75}, "agreement": "The slab's 5 methods with dispersion agree on the sign, and span 0.29 eV, or 43% of r²SCAN+rVV10's value."}, {"quantity": "reaction energy with its last product in the gas, from the layer and the gas apart", "eV": {"r²SCAN+rVV10": -0.32, "HSE06-D3(BJ)": -0.5, "optB88-vdW": -0.5, "rev-vdW-DF2": -0.29, "ωB97M-V": -0.42}, "agreement": "The slab's 5 methods with dispersion agree on the sign, and span 0.21 eV, or 66% of r²SCAN+rVV10's value."}], "states": [{"state": "the reaction's top", "energy_eV": -0.35, "lengths_Å": {"H93–Cl146": 1.43, "Hf144–O92": 2.04, "O92–H93": 1.39, "Hf144–Cl146": 2.74}, "height_of_its_Hf_above_the_undisturbed_layer's_highest_heavy_atom_Å": -2.8, "bonded_neighbours_Å": {"O92": "Si71 1.64, Hf144 2.04", "H93": "Cl146 1.43", "Hf144": "O92 2.04, Cl148 2.31, Cl147 2.31, Cl145 2.32, Cl146 2.74", "Cl146": "H93 1.43, Hf144 2.74"}, "bader_charges_e": {"O92": -1.47, "H93": 0.48, "Hf144": 2.48, "Cl146": -0.52}, "gap_eV": {"r²SCAN+rVV10": 4.22, "HSE06-D3(BJ)": 5.2}, "dipole_e_Å": -0.4}, {"state": "the products on the surface", "energy_eV": -0.67, "lengths_Å": {"H93–Cl146": 1.31, "Hf144–O92": 1.93, "O92–H93": 3.61, "Hf144–Cl146": 2.93}, "height_of_its_Hf_above_the_undisturbed_layer's_highest_heavy_atom_Å": -2.9, "bonded_neighbours_Å": {"O92": "Si71 1.62, Hf144 1.93", "H93": "Cl146 1.31", "Hf144": "O92 1.93, Cl148 2.31, Cl147 2.33, Cl145 2.34, Cl146 2.93", "Cl146": "H93 1.31, Hf144 2.93"}, "bader_charges_e": {"O92": -1.48, "H93": 0.38, "Hf144": 2.49, "Cl146": -0.37}, "gap_eV": {"r²SCAN+rVV10": 4.49, "HSE06-D3(BJ)": 5.47}, "dipole_e_Å": -0.48}, {"state": "the surface without what leaves", "energy_eV": -0.32, "lengths_Å": {"Hf144–O92": 1.91}, "height_of_its_Hf_above_the_undisturbed_layer's_highest_heavy_atom_Å": -3.1, "bonded_neighbours_Å": {"O92": "Si71 1.63, Hf144 1.91", "Hf144": "O92 1.91, Cl147 2.31, Cl145 2.31, Cl148 2.32"}, "bader_charges_e": {"O92": -1.47, "Hf144": 2.47}, "gap_eV": {"r²SCAN+rVV10": 4.57, "HSE06-D3(BJ)": 5.54}, "dipole_e_Å": -0.25}], "positions_Å": {"the reaction's top": "Si71 10.25 0.69 14.44; O92 11.09 0.77 15.85; H93 12.44 0.46 15.93; Hf144 10.97 0.03 17.75; Cl145 11.88 1.12 19.58; Cl146 13.51 -0.09 16.71; Cl147 10.96 -2.27 17.94; Cl148 8.74 0.49 18.06"}}, {"sort": "an attack across the Si–O bond that anchors the inhibitor", "equation": "O–[C₆H₁₅Si]* + HfCl₄ → O–HfCl₃* + [C₆H₁₅Si]Cl"}], "rates": {"celsius": [150, 250, 350], "gas_pressure_Pa": 10, "log10_collisions_with_a_site_per_second": [4.2, 4.1, 4.1], "the_whole_molecule": {"vibrations": "estimated", "entropy_of_adsorption_J_per_mol_K_at_250_C_and_1_bar": -189, "desorption": {"log10_prefactor_per_second_at_250_C": 17.8, "arrhenius_activation_energy_eV_at_250_C": {"r²SCAN+rVV10": 0.94, "rev-vdW-DF2": 0.77, "optB88-vdW": 1.04, "HSE06-D3(BJ)": 1.07, "ωB97M-V": 1.03}, "log10_rate_constant_per_second": {"r²SCAN+rVV10": [6.6, 8.7, 10.2], "rev-vdW-DF2": [8.5, 10.3, 11.5], "optB88-vdW": [5.3, 7.7, 9.3], "HSE06-D3(BJ)": [5.1, 7.5, 9.1], "ωB97M-V": [5.5, 7.9, 9.5], "spread": [3.4, 2.8, 2.4]}}, "log10_share_of_sites_taken_if_it_did_not_react": {"r²SCAN+rVV10": [-2.4, -4.6, -6.1], "rev-vdW-DF2": [-4.4, -6.2, -7.4], "optB88-vdW": [-1.2, -3.6, -5.3], "HSE06-D3(BJ)": [-1.0, -3.4, -5.1], "ωB97M-V": [-1.4, -3.8, -5.4], "spread": [3.4, 2.8, 2.3]}}, "reactions": [{"equation": "O–H* + HfCl₄ → O–HfCl₃* + HCl", "vibrations": "calculated and from the clean face and estimated", "over_its_transition_state_from_the_bound_molecule": {"log10_prefactor_per_second_at_250_C": 13.1, "arrhenius_activation_energy_eV_at_250_C": {"r²SCAN+rVV10": 0.57, "rev-vdW-DF2": 0.52, "optB88-vdW": 0.53, "HSE06-D3(BJ)": 0.6, "ωB97M-V": 0.69}, "log10_rate_constant_per_second": {"r²SCAN+rVV10": [6.3, 7.6, 8.5], "rev-vdW-DF2": [6.9, 8.1, 8.9], "optB88-vdW": [6.8, 8.0, 8.8], "HSE06-D3(BJ)": [5.9, 7.3, 8.2], "ωB97M-V": [4.9, 6.4, 7.5], "spread": [2.0, 1.7, 1.4]}}, "log10_reverse_rate_constant_per_second": {"r²SCAN+rVV10": [9.6, 10.2, 10.6], "rev-vdW-DF2": [9.4, 10.0, 10.5], "optB88-vdW": [9.1, 9.8, 10.3], "HSE06-D3(BJ)": [9.1, 9.8, 10.3], "ωB97M-V": [8.3, 9.1, 9.7], "spread": [1.3, 1.1, 0.9]}, "desorption_of_its_by_product": {"log10_rate_constant_per_second": {"r²SCAN+rVV10": [12.4, "at once", "at once"], "rev-vdW-DF2": ["at once", "at once", "at once"], "optB88-vdW": [12.3, 12.9, "at once"], "HSE06-D3(BJ)": ["at once", "at once", "at once"], "ωB97M-V": [12.6, "at once", "at once"]}}, "log10_chance_that_a_colliding_molecule_reacts_before_it_leaves": {"r²SCAN+rVV10": [-0.5, -1.2, -1.7], "rev-vdW-DF2": [-1.6, -2.2, -2.6], "optB88-vdW": [0.0, -0.2, -0.6], "HSE06-D3(BJ)": [-0.1, -0.4, -1.0], "ωB97M-V": [-0.7, -1.4, -1.9], "spread": [1.6, 2.0, 2.0]}, "log10_rate_per_site_per_second_if_it_were_the_only_reaction": {"r²SCAN+rVV10": [3.7, 3.0, 2.4], "rev-vdW-DF2": [2.5, 1.9, 1.5], "optB88-vdW": [4.1, 3.9, 3.4], "HSE06-D3(BJ)": [4.1, 3.7, 3.1], "ωB97M-V": [3.4, 2.7, 2.1], "spread": [1.6, 2.0, 1.9]}}, {"equation": "O–[C₆H₁₅Si]* + HfCl₄ → O–HfCl₃* + [C₆H₁₅Si]Cl, where the inhibitor's group is in square brackets", "vibrations": "estimated", "over_its_transition_state_from_the_bound_molecule": {"log10_prefactor_per_second_at_250_C": 13.1, "log10_rate_constant_per_second": {"r²SCAN+rVV10": [-5.7, -2.2, 0.3], "rev-vdW-DF2": [-5.4, -1.9, 0.5], "optB88-vdW": [-5.7, -2.1, 0.4], "HSE06-D3(BJ)": [-5.6, -2.0, 0.4], "ωB97M-V": [-4.7, -1.3, 1.0], "spread": [1.0, 0.9, 0.7]}}, "log10_rate_per_site_per_second_if_it_were_the_only_reaction": {"r²SCAN+rVV10": [-8.2, -6.8, -5.8], "rev-vdW-DF2": [-9.8, -8.1, -6.9], "optB88-vdW": [-6.9, -5.7, -4.9], "HSE06-D3(BJ)": [-6.6, -5.4, -4.7], "ωB97M-V": [-6.1, -5.1, -4.4], "spread": [3.7, 3.0, 2.5]}}]}}, "run_times": ["annealing of the layer with the learned potential PET-MAD and D3(BJ), 2 runs (143 to 164 atoms): 927 to 1,098 s each on 16 vCPUs (AMD EPYC).", "search for the precursor's poses on the layer with the learned potential PET-MAD and D3(BJ), 2 runs (148 to 169 atoms): 653 to 756 s each on 16 vCPUs (Intel Xeon).", "search for the precursor's reaction in the layer with the learned potential PET-MAD and D3(BJ), 4 runs (148 to 169 atoms): 2,124 to 2,818 s each on 16 vCPUs (Intel Xeon).", "r²SCAN+rVV10 relaxation of a molecule in the DFT code, with the learned potential PET-MAD choosing the steps, 4 runs (2 to 23 atoms): 15 to 67 s each on 8 vCPUs (AMD EPYC, Intel Xeon).", "r²SCAN+rVV10 single point of a molecule in the DFT code, with a search for lower electronic states, 4 runs (2 to 23 atoms): 16 to 64 s each on 8 vCPUs (AMD EPYC, Intel Xeon).", "r²SCAN+rVV10 relaxation, with the learned potential PET-MAD choosing the steps, 23 runs (125 to 169 atoms): 23 to 415 s each on 16 vCPUs (AMD EPYC, Intel Xeon).", "anneals by molecular dynamics, and relaxations with a learned potential, and not DFT, 6 runs (148 to 169 atoms): 114 to 189 s each on one shared H100.", "r²SCAN+rVV10 single point, with a search for lower electronic states, 16 runs (125 to 169 atoms): 88 to 322 s each on 16 vCPUs (AMD EPYC, Intel Xeon).", "r²SCAN+rVV10 search for a saddle in the DFT code, with the learned potential PET-MAD choosing the steps, 7 runs (148 to 169 atoms): 93 to 255 s each on 16 vCPUs (AMD EPYC, Intel Xeon).", "rev-vdW-DF2 single point, with a search for lower electronic states, 2 runs (143 to 164 atoms): 42 to 81 s each on 16 vCPUs (AMD EPYC, Intel Xeon).", "optB88-vdW single point, with a search for lower electronic states, 2 runs (143 to 164 atoms): 60 to 94 s each on 16 vCPUs (Intel Xeon).", "HSE06-D3(BJ) single point, with a search for lower electronic states, 2 runs (143 to 164 atoms): 315 to 590 s each on 16 vCPUs (Intel Xeon).", "ωB97M-V single point, with a search for lower electronic states, 2 runs (143 to 164 atoms): 492 to 1,969 s each on 16 vCPUs (AMD EPYC, Intel Xeon).", "rev-vdW-DF2 single point of a molecule in the DFT code, with a search for lower electronic states, 4 runs (2 to 23 atoms): 15 to 45 s each on 8 vCPUs (AMD EPYC).", "optB88-vdW single point of a molecule in the DFT code, with a search for lower electronic states, 4 runs (2 to 23 atoms): 11 to 94 s each on 8 vCPUs (AMD EPYC, Intel Xeon).", "HSE06-D3(BJ) single point of a molecule in the DFT code, with a search for lower electronic states, 2 runs (2 to 5 atoms): 14 to 31 s each on 8 vCPUs (AMD EPYC).", "ωB97M-V single point of a molecule in the DFT code, with a search for lower electronic states, 2 runs (2 to 5 atoms): 35 to 54 s each on 8 vCPUs (AMD EPYC).", "HSE06-D3(BJ) single point of a molecule in the DFT code, with a search for lower electronic states, 2 runs (23 atoms): 79 to 87 s each on 16 vCPUs (Intel Xeon).", "ωB97M-V single point of a molecule in the DFT code, with a search for lower electronic states, 2 runs (23 atoms): 277 to 282 s each on 16 vCPUs (Intel Xeon).", "rev-vdW-DF2 single points on 7 structures in the DFT code, with a search for lower electronic states, 2 runs (148 to 169 atoms): 1,075 to 1,154 s each on 16 vCPUs (Intel Xeon).", "optB88-vdW single points on 7 structures in the DFT code, with a search for lower electronic states, 2 runs (148 to 169 atoms): 313 to 329 s each on 16 vCPUs (AMD EPYC).", "HSE06-D3(BJ) single points on 7 structures in the DFT code, with a search for lower electronic states, 2 runs (148 to 169 atoms): 1,206 to 2,305 s each on 16 vCPUs (AMD EPYC, Intel Xeon).", "ωB97M-V single points on 7 structures in the DFT code, with a search for lower electronic states, 2 runs (148 to 169 atoms): 4,899 to 14,194 s each on 16 vCPUs (AMD EPYC, Intel Xeon).", "r²SCAN+rVV10 force constants by finite differences in the DFT code, 4 runs (143 to 169 atoms): 216 to 780 s each on 16 vCPUs (AMD EPYC, Intel Xeon).", "r²SCAN+rVV10 force constants by finite differences in the DFT code (5 atoms): 127 s on 8 vCPUs (AMD EPYC)."]}